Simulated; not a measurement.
{"formula": "Cd3ZnF8", "space_group": "Pm-3m", "property": "spin–orbit splittings at the band edges", "method": {"name": "r²SCAN with spin–orbit coupling", "program": "dft", "known_error": "In our tests on 11 semiconductors with no atom heavier than tellurium, r²SCAN's split-off energies were typically 5% under the measured ones (in Carrier and Wei, arXiv:cond-mat/0403409), while its gaps are usually too narrow, and its spin splittings have had only one test against measurement (Sakano et al., arXiv:1205.3005)."}, "notes": ["The bands, and so the gap, were made self-consistent with spin–orbit coupling, with no atom moved.", "The crystal has an inversion, which with time reversal keeps every level twofold, so no band's spins are split.", "The remaining notes are on the crystal's structure and ground state.", "The gap of a halide in r²SCAN is typically 25 to 35% too narrow, by our tests."], "structure": {"cell": {"a": 5.292}, "sites": [["Cd", "3c", 0, 0.5, 0.5], ["Zn", "1a", 0, 0, 0], ["F", "8g", 0.2417, 0.2417, 0.2417]], "relaxed_in": "r²SCAN", "starting_structure": "a calculated one from the Alexandria database"}, "values": {"r²SCAN_gap_without_the_coupling_eV": 3.8, "r²SCAN_gap_with_the_coupling_eV": 3.8, "valence_top_at": "X", "conduction_bottom_at": "Γ", "valence_spin_splitting_meV": 0, "valence_spin_splitting_coefficient_α_eV_Å": 0, "conduction_spin_splitting_meV": 0, "conduction_spin_splitting_coefficient_α_eV_Å": 0}, "ground_state": {"method": "r²SCAN", "program": "dft", "energy_above_hull_meV_per_atom": 51, "magnetic_order": "none"}, "notes_on_the_results": {"notes": ["Without the coupling, neither edge is a threefold level that lies clear of the other bands, so no split-off energy is given."]}, "run_times": {"this_property": ["r²SCAN+SOC single point with band energies (12 atoms, 54 k-points, with a search for the band edges over many further k-points): 17 s on 16 vCPUs (Intel Xeon)."]}}